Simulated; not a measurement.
{"formula": "ScZr2Rh", "space_group": "Immm", "property": "relaxed structure and formation energy", "method": {"name": "r²SCAN", "program": "dft", "known_error": "On alloys and other crystals with few anions or none in our tests, it missed measured formation enthalpies by 0.05 eV per atom and volumes by 1.5% on average. Its competing phases and elements may have used any of our builds. Put on one zero, their energies agreed within 0.13 meV per atom in nine of ten, but about one magnetic run in fifty ended in another state."}, "notes": ["A learned potential took the relaxation's first steps, and DFT finished it. No distortion of lower symmetry was looked for, except any that an order of spins or orbitals brings, so the crystal may be unstable against one.", "The hull is built from a list of measured and predicted phases of these elements, in the same method. Most of those were relaxed by a learned potential and then loosely by DFT, which in a few left the potential's cell as it was.", "In our tests the cohesive energies of 22 transition metals missed by 0.4 eV per atom on average, and a compound carries its elements' errors in proportion.", "The states at the Fermi level are averaged over about 0.1 eV.", "The formation energy is relative to hcp Sc (ferromagnetic in r²SCAN, unlike the real metal; the moments lower that metal by about 40 meV per Sc atom), ω-Zr (lower in r²SCAN than its usual form) and fcc Rh.", "Our list of phases has no other structure of this formula, so none was compared."], "values": {"formation_energy_eV_per_atom": -0.457, "energy_above_hull_meV_per_atom": 80, "cohesive_energy_eV_per_atom": 5.67, "band_gap_eV": 0.0, "states_at_fermi_level_per_eV_per_atom": 0.8, "unenhanced_sommerfeld_coefficient_mJ_per_K2_per_mol_of_atoms": 1.89, "density_g_per_cm3": 6.74, "volume_Å3_per_atom": 20.34, "magnetic_order": "none", "dimensions_of_bonding": 3, "is_polar": false, "nearest_neighbours_Å": {"Zr–Rh": 2.72, "Sc–Rh": 2.97}, "neighbours": {"Sc": "4 Rh at 2.97 Å, 8 Zr (4 at 3.24 and 4 at 3.27 Å) and 2 Sc at 3.39 Å", "Zr": "2 Rh at 2.72 Å (77° apart), 6 Zr (4 at 3.04 and 2 at 3.39 Å) and 4 Sc (2 at 3.24 and 2 at 3.27 Å)", "Rh": "4 Zr at 2.72 Å and 4 Sc at 2.97 Å"}, "shortest_distances_of_other_pairs_Å": {"Rh–Rh": 3.39}, "lowest_mixture_of_other_formulas": [{"formula": "ScRh", "space_group": "Pm-3m", "share_of_atoms": 0.5, "formation_energy_eV_per_atom": -1.075, "structure_is_from": "the Materials Project"}, {"formula": "Zr", "share_of_atoms": 0.5}], "energy_above_that_mixture_meV_per_atom": 80}, "structure": {"cell": {"a": 3.39, "b": 4.874, "c": 9.846}, "sites": [["Sc", "2a", 0, 0, 0], ["Zr", "4j", 0.5, 0, 0.2836], ["Rh", "2c", 0.5, 0.5, 0]], "relaxed_in": "r²SCAN", "before_relaxation": {"source": "a calculated one from the Alexandria database", "space_group": "Immm", "cell": {"a": 3.396, "b": 4.879, "c": 9.863}, "sites": [["Sc", "2a", 0, 0, 0], ["Zr", "4j", 0.5, 0, 0.28], ["Rh", "2c", 0.5, 0.5, 0]]}}, "notes_on_the_results": {"notes": ["No lower state came from starting with parallel or opposed spins."]}, "run_times": {"relaxation_and_ground_state": ["The learned potential PET-MAD, first guess at the structure, which DFT may not use (4 atoms): 12 s on 4 vCPUs (Intel Xeon).", "r²SCAN single point, 16 runs: from 8 s (4 atoms, 480 k-points, light settings) to 36 s (8 atoms, 216 k-points, spin-polarised, light settings) on 4 vCPUs (Intel Xeon), summing to 4.7 min.", "r²SCAN single point (8 atoms, 240 k-points, spin-polarised, light settings): 11 s on 16 vCPUs (Intel Xeon).", "r²SCAN relaxation (4 atoms, 480 k-points, 5 steps): 17 s on 4 vCPUs (Intel Xeon).", "r²SCAN relaxation (4 atoms, 2,560 k-points, 5 steps): 34 s on 16 vCPUs (Intel Xeon).", "r²SCAN single point with band energies (4 atoms, 540 k-points, bands at 408 k-points): 26 s on 4 vCPUs (Intel Xeon).", "Together these used 35 vCPU-minutes."]}}